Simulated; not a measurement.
{"formula": "MgMnP", "space_group": "Pnma", "property": "Bader charges", "method": {"name": "r²SCAN, with Bader's analysis of the density", "program": "our DFT code", "known_error": "In our tests on over 100 crystals, our DFT code's and VASP's mean charges of an element differed by 0.01 e in the median, and by about 0.3 e at most, in perchlorates, where our DFT code's match a calculation with all the electrons."}, "notes": ["A Bader charge is not an oxidation state: in a salt it's usually smaller, and in an alloy it also counts how the atoms share the space.", "Our own script averages the atoms' charges, and gives any maximum of the density on a bond between two like atoms of a non-metal or metalloid to those atoms.", "Electrons between the atoms, as in an electride, count as an atom's unless the density has a maximum there.", "The remaining notes are on the crystal's structure and ground state.", "r²SCAN can give a metal moments that are too large, or that the real one lacks, and can choose the wrong order.", "r²SCAN's large moments on Mn made several metals' volumes over 5% too large in our tests."], "values": {"mean_charges_e": {"Mg": 1.63, "Mn": 0.38, "P": -2.01}, "mean_basin_volumes_Å3": {"Mg": 5.8, "Mn": 13.8, "P": 26.3}}, "structure": {"cell": {"a": 6.662, "b": 3.827, "c": 7.203}, "sites": [["Mg", "4c", 0.0291, 0.25, 0.1755], ["Mn", "4c", 0.1306, 0.25, 0.5592], ["P", "4c", 0.2582, 0.25, 0.8751]], "relaxed_in": "r²SCAN", "starting_structure": "a calculated one from the Alexandria database"}, "ground_state": {"method": "r²SCAN", "program": "our DFT code", "energy_above_hull_meV_per_atom": 65, "magnetic_order": "antiferromagnetic"}, "run_times": {"this_property": ["Our DFT code, r²SCAN single point with Bader charges (12 atoms, 500 k-points, spin-polarised): 28 s on 16 vCPUs (AMD EPYC)."]}}